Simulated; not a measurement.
{"formula": "SrRhGa2", "space_group": "Pnma", "property": "relaxed structure and formation energy", "method": {"name": "r²SCAN", "program": "dft", "known_error": "On alloys and other crystals with few anions or none in our tests, it missed measured formation enthalpies by 0.05 eV per atom and volumes by 1.5% on average. Its competing phases and elements may have used any of our builds. Put on one zero, their energies agreed within 0.13 meV per atom in nine of ten, but about one magnetic run in fifty ended in another state."}, "notes": ["A learned potential took the relaxation's first steps, and DFT finished it. No distortion of lower symmetry was looked for, except any that an order of spins or orbitals brings, so the crystal may be unstable against one.", "The hull is built from a list of measured and predicted phases of these elements, in the same method. Most of those were relaxed by a learned potential and then loosely by DFT, which in a few left the potential's cell as it was.", "In our tests the cohesive energies of 22 transition metals missed by 0.4 eV per atom on average, and a compound carries its elements' errors in proportion.", "The states at the Fermi level are averaged over about 0.1 eV.", "The formation energy is relative to fcc Sr (ferromagnetic in r²SCAN, unlike the real metal; the moments lower that metal by about 8 meV per Sr atom), fcc Rh and α-Ga."], "values": {"formation_energy_eV_per_atom": -0.648, "energy_above_hull_meV_per_atom": 58, "cohesive_energy_eV_per_atom": 3.88, "band_gap_eV": 0.0, "states_at_fermi_level_per_eV_per_atom": 0.26, "unenhanced_sommerfeld_coefficient_mJ_per_K2_per_mol_of_atoms": 0.62, "density_g_per_cm3": 6.8, "volume_Å3_per_atom": 20.13, "magnetic_order": "none", "dimensions_of_bonding": 3, "is_polar": false, "nearest_neighbours_Å": {"Ga–Ga": 2.58, "Rh–Ga": 2.59, "Sr–Rh": 2.96}, "neighbours": {"Sr": "2 Rh at 2.96 and 3.15 Å, 10 Ga at 3.16 to 3.64 Å and 2 Sr at 3.70 Å [1 more Rh at 3.66 Å]", "Rh": "6 Ga (4 at 2.59 and 2 at 2.63 Å) and 2 Sr at 2.96 and 3.15 Å", "Ga": "2 Ga at 2.58 and 2.66 Å, 3 Rh (2 at 2.59 and 1 at 2.63 Å) and 4 Sr at 3.16 to 3.41 Å"}, "shortest_distances_of_other_pairs_Å": {"Rh–Rh": 3.98}, "lowest_mixture_of_other_formulas": [{"formula": "SrRh2Ga2", "space_group": "Fddd", "share_of_atoms": 0.625, "formation_energy_eV_per_atom": -0.768, "structure_is_from": "the Materials Project"}, {"formula": "SrGa2", "space_group": "P6/mmm", "share_of_atoms": 0.375, "formation_energy_eV_per_atom": -0.602, "structure_is_from": "the Materials Project"}], "energy_above_that_mixture_meV_per_atom": 58}, "structure": {"cell": {"a": 7.604, "b": 6.787, "c": 6.241}, "sites": [["Sr", "4c", 0.0337, 0.25, 0.1113], ["Rh", "4c", 0.3558, 0.25, 0.8436], ["Ga", "8d", 0.1508, 0.0601, 0.5854]], "relaxed_in": "r²SCAN", "before_relaxation": {"source": "a calculated one from the Alexandria database", "space_group": "Pnma", "cell": {"a": 7.67, "b": 6.88, "c": 6.252}, "sites": [["Sr", "4c", 0.0334, 0.25, 0.1118], ["Rh", "4c", 0.3582, 0.25, 0.8442], ["Ga", "8d", 0.1538, 0.0589, 0.5853]]}}, "notes_on_the_results": {"notes": ["Another structure of this formula, one built by analogy with a form of SrRhIn₂, in space group Cmcm, lies 2 meV per atom below the crystal, which counts as a tie, and its volume is about 6% larger.", "No lower state came from starting with parallel or opposed spins.", "It has no gap, as the valence and conduction bands overlap, by at least 0.44 eV."]}, "run_times": {"relaxation_and_ground_state": ["The learned potential PET-MAD, first guess at the structure, which DFT may not use (16 atoms): 12 s on 4 vCPUs (AMD EPYC).", "r²SCAN single point, 4 runs (16 atoms): from 13 s (108 k-points, light settings) to 19 s (36 k-points, spin-polarised) on 4 vCPUs (Intel Xeon), summing to 60 s.", "r²SCAN single point, 8 runs: from 11 s (16 atoms, 120 k-points, spin-polarised, light settings) to 32 s (32 atoms, 64 k-points, spin-polarised, light settings) on 16 vCPUs, summing to 2.5 min.", "r²SCAN relaxation (16 atoms, 120 k-points, 6 steps): 21 s on 16 vCPUs (Intel Xeon).", "r²SCAN single point with band energies, 3 runs (16 atoms, 150 k-points): from 13 s (bands at 21 k-points) to 26 s (bands at 148 k-points) on 16 vCPUs, summing to 63 s.", "Together these used 67 vCPU-minutes."]}}